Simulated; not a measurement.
{"formula": "Sc4Ir2Au", "space_group": "R-3m", "property": "electric field gradients and quadrupole couplings", "method": {"name": "r²SCAN", "program": "dft", "known_error": "These runs use's own PAW data, which differ from the ground state's."}, "notes": ["The gradients are for atoms at rest. Vzz is the tensor's principal value of largest size. A coupling is the size of eQVzz/h, for the isotope's tabulated quadrupole moment Q (Stone, IAEA, INDC(NDS)-0833, 2021). A site's number counts its element's sites in the structure's order.", "Spin–orbit coupling is left out, which can move the gradients at and beside Ir and Au. In our tests it moved some heavy elements' by next to nothing, and Bi's in Bi₂Se₃ by over half."], "caution": "Some of these results are doubtful; see the notes after them.", "values": {"sites": {"Sc1": {"Vzz_1e21_V_per_m2": -3.06, "asymmetry": 0.0, "isotope": "45Sc", "quadrupole_coupling_size_MHz": 16.3, "highest_NQR_line_MHz": 3.49}, "Sc2": {"Vzz_1e21_V_per_m2": 2.76, "asymmetry": 0.0, "isotope": "45Sc", "quadrupole_coupling_size_MHz": 14.7, "highest_NQR_line_MHz": 3.15}, "Ir": {"Vzz_1e21_V_per_m2": 1.4, "asymmetry": 0.0, "isotope": "191Ir", "quadrupole_coupling_size_MHz": 27.6, "highest_NQR_line_MHz": 13.8}, "Au": {"Vzz_1e21_V_per_m2": -1.36, "asymmetry": 0.0, "Vzz_axis": "along c (towards a neighbouring Sc)", "isotope": "197Au", "quadrupole_coupling_size_MHz": 18.0, "highest_NQR_line_MHz": 9.01}}}, "structure": {"cell": {"a": 4.586, "c": 22.172}, "sites": [["Sc", "6c", 0, 0, 0.1299], ["Sc", "6c", 0, 0, 0.3815], ["Ir", "6c", 0, 0, 0.2515], ["Au", "3a", 0, 0, 0]], "relaxed_in": "r²SCAN", "starting_structure": "a calculated one from the Alexandria database"}, "ground_state": {"method": "r²SCAN", "program": "dft", "energy_above_hull_meV_per_atom": 21, "magnetic_order": "none"}, "notes_on_the_results": {"notes": ["By Löwdin's projections in the DFT code, Au's d orbitals hold 9.55 electrons, and dxy + dx²−y² − (dxz + dyz)/2 − dz² is 0.00, with z along the axis of Vzz. These counts move charge from anions to cations, so they compare only between sites with like neighbours, and to about 0.03 electron. A positive imbalance makes Vzz more positive, but uneven p orbitals, which aren't counted, often outweigh it.", "The gradient at Au is less sure than the known error says. Those of linear gold(I) were 11 to 38% too small, and those of square-planar gold(III) up to 1.9 mm/s off, most of all where the measured one is near zero.", "The gradient at Ir is less sure than the known error says.", "At Sc1, Sc2 and Ir, a coarser mesh of k-points may change the gradient by up to a quarter, or by 0.04 × 10²¹ V/m² where it is small."]}, "run_times": {"this_property": ["r²SCAN single point with electric field gradients (7 atoms, 2,916 k-points): 2.1 min on 4 vCPUs (Intel Xeon).", "r²SCAN single point with electric field gradients on a coarser k-mesh as a check (7 atoms, 1,372 k-points): 49 s on 4 vCPUs (Intel Xeon).", "r²SCAN single point (7 atoms, 864 k-points): 19 s on 4 vCPUs (AMD EPYC).", "Together these used 13 vCPU-minutes."]}}